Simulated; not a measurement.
{"formula": "SrTiO3", "space_group": "Pm-3m", "property": "effective masses", "method": {"name": "r²SCAN without spin–orbit coupling or phonons, as the bare bands' conductivity masses, averaged over each edge's carriers at 300 K", "program": "The DFT code and BoltzTraP2 26.3.1", "known_error": "In our tests against HSE06 with spin–orbit coupling, r²SCAN's mean masses were 8% off for the electrons of 12 semiconductors and 13% off for the holes of nine, which were mostly too light."}, "notes": ["The distance to the next band is the least at one k-point, among the states within 0.1 eV of the edge.", "The remaining notes are on the crystal's structure and ground state.", "The gap in r²SCAN is typically 20 to 30% too narrow, by our tests."], "values": {"electron_mass_mₑ": 0.69, "electron_density_of_states_mass_mₑ": 2.3, "effective_density_of_conduction_states_at_300_K_per_cm3": 8.9e+19, "conduction_bottom_at": "Γ", "distance_to_the_next_conduction_band_eV": 0.0, "hole_mass_mₑ": 1.8, "hole_density_of_states_mass_mₑ": 5.2, "effective_density_of_valence_states_at_300_K_per_cm3": 3e+20, "valence_top_at": "R", "distance_to_the_next_valence_band_eV": 0.0}, "measured": ["Measured: electron mass 1.8 mₑ (roughly, a density-of-states mass, at light doping, below 9 K, from the electronic specific heat, on Nb-doped single crystals).", "Measured: electron mass 1.5 mₑ (a cyclotron mass, at a low temperature, by quantum oscillations, on electron-doped single crystals)."], "structure": {"cell": {"a": 3.907}, "sites": [["Sr", "1a", 0, 0, 0], ["Ti", "1b", 0.5, 0.5, 0.5], ["O", "3c", 0, 0.5, 0.5]], "relaxed_in": "r²SCAN", "starting_structure": "a measured one from the Crystallography Open Database"}, "ground_state": {"method": "r²SCAN", "program": "dft", "energy_above_hull_meV_per_atom": 0, "magnetic_order": "none"}, "notes_on_the_results": {"notes": ["Three bands meet at the conduction bottom.", "Three bands meet at the valence top."]}, "run_times": {"this_property": ["r²SCAN single point with band energies, 6 runs (5 atoms, 128 k-points): from 3 s (bands at 44 k-points) to 12 s (bands at 320 k-points) on 4 vCPUs (Intel Xeon), summing to 43 s.", "BoltzTraP2, band interpolation and Boltzmann transport (5 atoms, 6 bands, 527 irreducible k-points): 34 s on 4 vCPUs (AMD EPYC).", "Together these used 5.1 vCPU-minutes."]}}